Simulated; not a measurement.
{"formula": "V12AlSn2Sb", "space_group": "Pmmm", "property": "magnetic ground state among collinear orders", "method": {"name": "r²SCAN", "program": "dft", "known_error": "On metals of V to Ni other than oxides and halides in our tests, it told rightly whether a magnet has a net moment or is an antiferromagnet in 82 of 96, made strong magnets' net moments 14% too large on average, and gave moments to 13 of 22 that have no magnetic order. Its competing phases and elements may have used any of our builds. Put on one zero, their energies agreed within 0.13 meV per atom in nine of ten, but about one magnetic run in fifty ended in another state."}, "notes": ["The moments are spins alone, and a site's is that within a sphere whose radius is about 0.4 of its atom's shortest bond.", "A label such as V1 counts that element's sites, in the structure's order.", "The values with spin–orbit coupling rest on a further run, with no atom moved and the spins started along c. All the others leave it out.", "Plain r²SCAN's moments in the antiferromagnetic metals that we tested were about right where the measured ones are large, but 1 to 2 μB too high where those are about 2 μB or less. Plain r²SCAN also gives moments, small or large, to many metals that have no magnetic order."], "caution": "Some of these results are doubtful; see the notes after them.", "structure": {"cell": {"a": 4.906, "b": 4.934, "c": 9.764}, "sites": [["V", "2i", 0.2676, 0, 0], ["V", "2j", 0.2528, 0, 0.5], ["V", "2r", 0, 0.5, 0.1205], ["V", "2r", 0, 0.5, 0.3727], ["V", "4v", 0.5, 0.2556, 0.243], ["Al", "1f", 0.5, 0.5, 0], ["Sn", "2q", 0, 0, 0.2491], ["Sb", "1h", 0.5, 0.5, 0.5]], "relaxed_in": "r²SCAN", "starting_structure": "a calculated one, made by putting other elements into a structure from the Materials Project or the Crystallography Open Database and relaxing it with the learned potential PET-OMat"}, "values": {"magnetic_order": "antiferromagnetic", "kind_of_order_is_decided_in_this_method": true, "net_moment_μB_per_formula_unit": 0.0, "site_moments_μB": {"V1": [0.72, -0.72], "V2": [0.8, -0.8], "V3": [0.6, -0.6], "V4": [0.7, -0.7], "V5": [0.13, -0.13]}, "with_spin_orbit": {"sizes_of_spin_moments_μB": {"V": {"from": 0.13, "to": 0.8}}}, "without_it_on_the_same_k_points": {"sizes_of_spin_moments_μB": {"V": {"from": 0.13, "to": 0.8}}}, "list_of_orders": [{"order": "the ground state's order (spins opposed in all of the V3–V3 pairs at 2.27 Å and all of the V4–V4 pairs at 2.44 Å)", "energy_meV_per_magnetic_atom": -0.8}, {"order": "parallel spins (0.4 μB on only 1/4 of the V)", "energy_meV_per_magnetic_atom": 0}, {"order": "spins opposed in none of the V3–V3 pairs at 2.27 Å and all of the V4–V4 pairs at 2.44 Å (0.4 μB on only 3/4 of the V)", "energy_meV_per_magnetic_atom": 1.4}]}, "ground_state": {"method": "r²SCAN", "program": "dft", "energy_above_hull_meV_per_atom": 49}, "notes_on_the_results": {"notes": ["By their coarse meshes of k-points, the list's energies can be several meV off.", "Spins are opposed in all of the V1–V1 pairs at 2.28 Å and in all of the V3–V3 pairs at 2.35 Å. DFT often gives a metal weak moments that the real one lacks, so this one's may not be real.", "This is the lowest state found from 14 collinear starts. The list's distances and energies, per magnetic atom, are from rougher runs with fewer k-points, on the structure relaxed from parallel spins. With the two compared states relaxed and with the full k-points, this state lies 5.1 meV per magnetic atom below parallel spins. The list leaves out the state without moments, which lies at +3.9. The atoms that count as magnetic here are 2/3 of the V.", "In its magnetic order, a distortion strains the crystal by up to 0.4% and shifts atoms by up to 0.05 Å, which is averaged out in the structure that is given."]}}